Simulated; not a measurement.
{"formula": "Ca6GaN5", "space_group": "P6_3/mcm", "property": "Seebeck coefficient against doping and temperature", "of": {"carriers": "holes"}, "method": {"name": "Boltzmann equation at a constant relaxation time, on r²SCAN's bands with spin–orbit coupling", "program": "The DFT code and BoltzTraP2 26.3.1", "known_error": "In our only tests with gaps over 1 eV in r²SCAN, on three oxides and TiCoSb, whose gaps reach 2.2 eV, it fell short of all 14 measured coefficients, typically by a third. Our checks add no k-points between the lines that a note describes, so a value can occasionally be off by several times what they show, above all where many bands cross near an edge, as in a supercell."}, "notes": ["Each mass is that of one parabolic band with as many holes and the same conductivity or Seebeck coefficient. Those are of the holes alone, and count the undoped crystal's own among them.", "The values without an axis are for grains of all orientations side by side.", "While one sign of carrier conducts, the coefficient depends on how the relaxation time changes with energy, and not on its length. The second set of values has scattering in proportion to the density of states, which in doped crystals missed measurements by more, nearly always falling short, and sometimes had the wrong sign.", "Doping only moves the Fermi level in the static crystal's bands, which is crude at 10²¹ per cm³. Phonon drag and polarons are left out, and whether the crystal can be so doped or so heated isn't calculated."], "caution": "Some of these results are doubtful; see the notes after them.", "values": {"net_doping_per_cm3": [1e+18, 1e+19, 1e+20, 1e+21], "seebeck_coefficient_microvolt_per_K": {"300 K": [699, 501, 306, 135], "600 K": [801, 604, 406, 215], "900 K": [-327, 602, 459, 265]}, "seebeck_coefficient_with_scattering_by_density_of_states_microvolt_per_K": {"300 K": [623, 425, 229, 56], "600 K": [666, 534, 337, 147], "900 K": [-647, -394, 369, 206]}, "seebeck_coefficient_by_axis_microvolt_per_K": {"a": {"300 K": [696, 498, 303, 129], "600 K": [790, 592, 395, 201], "900 K": [-261, 598, 444, 248]}, "c": {"300 K": [null, null, null, null], "600 K": [null, null, null, null], "900 K": [null, null, null, null]}}, "conductivity_over_relaxation_time_1e18_per_ohm_m_s": {"300 K": [0.0061, 0.061, 0.59, 4.4], "600 K": [0.0029, 0.029, 0.29, 2.6], "900 K": [0.0086, 0.02, 0.19, 1.8]}, "conductivity_over_relaxation_time_by_axis_1e18_per_ohm_m_s": {"a": {"300 K": [0.0078, 0.077, 0.75, 5.5], "600 K": [0.0035, 0.035, 0.35, 3.0], "900 K": [0.0082, 0.022, 0.21, 2.0]}, "c": {"300 K": [null, null, null, null], "600 K": [null, null, null, null], "900 K": [0.0094, null, null, null]}}, "undoped_seebeck_coefficient_microvolt_per_K": {"600 K": -823, "900 K": -565}, "undoped_seebeck_coefficient_with_scattering_by_density_of_states_microvolt_per_K": {"600 K": -861, "900 K": -553}, "undoped_seebeck_coefficient_by_axis_microvolt_per_K": {"a": {"600 K": -794, "900 K": -551}, "c": {"600 K": -870, "900 K": -586}}, "undoped_conductivity_over_relaxation_time_1e18_per_ohm_m_s": {"600 K": 0.00035, "900 K": 0.021}, "undoped_conductivity_over_relaxation_time_by_axis_1e18_per_ohm_m_s": {"a": {"600 K": 0.00033, "900 K": 0.019}, "c": {"600 K": 0.00041, "900 K": 0.025}}, "undoped_carriers_of_each_sign_per_cm3": {"600 K": 5200000000000000.0, "900 K": 3.4e+17}, "fermi_level_below_the_valence_band_top_eV": {"300 K": [-0.15, -0.09, -0.03, 0.04], "600 K": [-0.38, -0.26, -0.14, -0.02], "900 K": [-0.62, -0.45, -0.27, -0.09]}, "conductivity_mass_in_electron_masses": {"300 K": [4.6, 4.6, 4.8, 6.4], "600 K": [9.6, 9.6, 9.7, 11], "900 K": [15, 15, 15, 16]}, "seebeck_mass_in_electron_masses": {"300 K": [4.9, 4.9, 5.0, 5.3], "600 K": [5.5, 5.5, 5.5, 5.5], "900 K": [5.5, 5.5, 5.5, 5.5]}, "highest_power_factor_over_relaxation_time_1e10_W_per_m_K2_s": {"300 K": 8.4, "600 K": 12, "900 K": 12}, "doping_at_that_power_factor_per_cm3": {"300 K": 6e+20, "600 K": 1e+21, "900 K": 1e+21}, "seebeck_coefficient_at_that_power_factor_microvolt_per_K": {"300 K": 171, "600 K": 215, "900 K": 265}, "gap_of_these_bands_eV": 1.07}, "structure": {"cell": {"a": 6.287, "c": 12.131}, "sites": [["Ca", "12k", 0.4099, 0, 0.1228], ["Ga", "2a", 0, 0, 0.25], ["N", "4d", "1/3", "2/3", 0], ["N", "6g", 0.7036, 0, 0.25]], "relaxed_in": "r²SCAN", "starting_structure": "a calculated one from the Materials Project"}, "ground_state": {"method": "r²SCAN", "program": "dft", "energy_above_hull_meV_per_atom": 0, "magnetic_order": "none"}, "notes_on_the_results": {"notes": ["The undoped crystal's own electrons and holes change the coefficient by 10 μV/K or more up to 10¹⁹ per cm³ at 900 K, and the second set's often at heavier doping and lower temperature too. Those values, of which some even have their sign reversed, hang on the gap, and on giving electrons and holes the same relaxation time. r²SCAN usually makes a gap too narrow.", "The bands have a gap of 1.07 eV, against a gap of 1.07 eV without spin–orbit coupling.", "The sums count the calculated bands' states within 1.2 eV of the band edges, with BoltzTraP2's limit on the Fermi function's argument (fd._FD_XMAX) set to 60. For the second set, our script finds the mean squared velocity at each energy in bins of 0.005 meV, on up to eight randomly shifted k-meshes.", "BoltzTraP2 interpolated the bands from 105 k-points that symmetry leaves distinct, and misses further points near the edges by about 3 meV. The crystal's lattice planes lie up to 12.1 Å apart, so each k-point near a band edge was put on a line of 12 across the zone, at right angles to those planes. As a check, the sums were repeated with lines of half as many, and with a Fourier series that is smoother from one line to the next, each time with other random shifts. That changes the given tables of Seebeck coefficients and conductivities by 5% or less, with a coefficient's size taken as at least 86 μV/K and at most 500. Any that it changes by over 5%, or doesn't give, is null, as is an axis's coefficient wherever its conductivity is. So is any mass or power factor that rests on one, or itself changes by over 10%, or whose best doping isn't settled.", "The undoped values hang on the gap, and the coefficient above all on the assumption that electrons and holes have the same relaxation time. At 600 K they hold only for a perfect crystal, since a real one's defects can outnumber so few carriers. At 300 K so few carriers cross the gap that they aren't given.", "The highest power factor is sought among the dopings of 10¹⁷ to 10²¹ per cm³ that give the coefficient the carriers' own sign, and leave the Fermi level within 0.5 eV of the gap. At 600 and 900 K it is still rising at one of those limits.", "The remaining notes are on the crystal's structure and ground state.", "At its size, the gap in r²SCAN is typically 20 to 40% too narrow, by our tests, and can be under half the real one."]}, "run_times": {"this_property": ["r²SCAN+SOC single point with band energies, 4 runs (24 atoms, 32 k-points): from 23 s (bands at 14 k-points) to 3.2 min (bands at 71 k-points) on 16 vCPUs, summing to 4.9 min.", "BoltzTraP2, band interpolation and Boltzmann transport, 3 runs (24 atoms, 23 bands): from 15 s (105 irreducible k-points) to 17 s (78 irreducible k-points) on 4 vCPUs (AMD EPYC), summing to 49 s.", "Together these used 82 vCPU-minutes."]}}